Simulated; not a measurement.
{"formula": "MgPdSi2", "space_group": "P2_1/m", "property": "optical response and colour of a metal", "method": {"name": "r²SCAN", "program": "dft", "known_error": "In our tests on 21 metals, its reflectance near 633 nm missed the measured one by 4 percentage points in the median, but by 19 to 28 in copper, TiN and AuAl₂, and in an earlier test by 38 in VN."}, "notes": ["The spectrum is that of independent particles, without local fields or spin–orbit coupling. The free electrons' damping isn't calculated, but taken as 0.1 eV. The transitions between bands are smeared by 0.1 eV, and their lifetimes, which would smooth peaks and dips, are left out.", "A reflectance is a flat surface's at normal incidence, and the colour is that of its mirror reflection in daylight. They and ε are means over polarisations. The film is free-standing and has that mean ε, and the sunlight is AM1.5G. The sphere is far smaller than the wavelength, and a value for a range is a mean over photon energy. The dip is the lowest clear local minimum from 390 to 750 nm, and its place is only rough.", "The lowest plasmon is taken as the first energy at which ε₁ rises through zero with an ε₂ under 2, or under 5 if that zero is sharp. The strongest peak of energy loss can lie far higher. Over 8 eV ε₁ often grazes zero, so the plasmon can be many eV wide, and another zero could have counted. Its energy hasn't been tested against measurement."], "structure": {"cell": {"a": 3.814, "b": 3.69, "c": 9.406, "beta": 96.35}, "sites": [["Mg", "2e", 0.1575, 0.25, 0.2127], ["Pd", "2e", 0.3, 0.25, 0.6767], ["Si", "2e", 0.4055, 0.25, 0.932], ["Si", "2e", 0.7509, 0.25, 0.5022]], "relaxed_in": "r²SCAN", "starting_structure": "a calculated one from the Alexandria database"}, "values": {"unscreened_plasma_energy_of_free_electrons_eV": 5.45, "least_unscreened_plasma_energy_over_polarisations_eV": 2.66, "polarisation_of_plasmon_and_onset": "in the direction in which the crystal conducts best", "lowest_plasmon_eV": 17.15, "interband_onset_eV": null, "reflectance_percent": {"450 nm": 48, "550 nm": 49, "633 nm": 47, "650 nm": 46}, "permittivity_at_633_nm": {"ε1": 8.2, "ε2": 15}, "dip_in_reflectance": {"wavelength_nm": 660, "reflectance_percent": 46}, "interband_ε2": {"0.5 eV": 14, "0.75 eV": 15, "1 eV": 15, "1.25 eV": 12, "1.5 eV": 12, "2 eV": 15, "3 eV": 19, "5 eV": 7.7}, "colour_CIELAB": {"L*": 75, "a*": -1, "b*": 0, "C*": 1}, "sunlight_absorbed_by_an_opaque_piece_percent": 44, "daylight_through_a_10_nm_film_percent": 26, "width_of_hyperbolic_range_eV": 0.57, "absorption_of_a_small_sphere_in_water_um2_per_um3": {"400 to 700 nm": 14, "700 to 1350 nm": 6.6}, "mean_interband_ε2_from_800_to_2500_nm": 14}, "ground_state": {"method": "r²SCAN", "program": "dft", "energy_above_hull_meV_per_atom": 111, "magnetic_order": "none"}, "notes_on_the_results": {"notes": ["The free electrons' plasma energy is 5.45 eV (6.5 along b, 6.3 at 3° from a and 2.7 nearly perpendicular to the ab plane). The plasmon is given for light polarised in the direction in which the crystal conducts best. That polarisation's ε₁ first rises through zero at 1.92 eV, but with an ε₂ of 11 that is too damped to count as a plasmon. The lowest zero that is sharp, or has little loss, is the plasmon at 17.15 eV.", "Up to 8 eV, the mean ε₂ of the transitions between bands has a local peak of 20 at 2.9 eV. For light polarised in the direction in which the crystal conducts best, the ε₂ of the transitions between bands is already over 1 at 0.3 eV, the lowest energy that is looked at, so no onset is given. A clear window, in which it stays under 1 just above the plasmon, is looked for only where the plasmon lies under 5 eV.", "At 633 nm, depending on the polarisation, the reflectance runs from 44 to 50%, a contrast of 6 points.", "The absorption of a small sphere of it in water has no strong, clear peak between 0.5 and 5 eV, but rises to 62 μm² per μm³ by 5 eV. The sphere's plasmon needs ε₁ near −3.5 and a small ε₂.", "From 0.87 eV to 1.44 eV the crystal is hyperbolic: ε₁ is negative for one polarisation and positive for another, and in both larger in size than ε₂. The loss matters least at 1.14 eV, where ε is −19 + 14i along a and 17 + 13i perpendicular to the ab plane. Its lower end is set by the positive ε₁, and just beyond it ε is 14 + 14i perpendicular to the ab plane. Its upper end is set by the negative ε₁, and just beyond it ε is −11 + 11i along b."]}, "run_times": {"this_property": ["r²SCAN single point with independent-particle optics (8 atoms, 504 k-points, 252-point k-mesh for the optics, 88 bands, k·p interpolation between the k-points): 90 s on 4 vCPUs (AMD EPYC)."]}}